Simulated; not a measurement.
{"title": "On fluorinated rutile SnO₂(110), with 9.3 F per nm², one Sn atom takes 1 acnac in exchange for the surface's halide", "sort": "ligand exchange", "process": "A model of a step in thermal atomic layer etching. Materials and reagents are varied systematically, so this pair needn't be a known or workable etch.", "surface": "fluorinated rutile SnO₂(110), with 9.3 F per nm². The reacting atom is one of the top Sn atoms, chosen for its bonds to F. It starts with 5 O and 1 F as neighbours, of which 1 F is terminal.", "notation": "Each energy is that of its equation's right side less the left, so it's negative where energy is released. What isn't in square brackets is a gas. acnac is 4-iminopent-2-en-2-olate.", "series": [{"series": "On fluorides and fluorinated surfaces, a metal atom takes 1 acnac in exchange for the surface's halide", "what_changes": "the surface", "here": "fluorinated rutile SnO₂(110), with 9.3 F per nm²"}, {"series": "On fluorinated rutile SnO₂(110), with 9.3 F per nm², one Sn atom takes 1 of an anionic ligand in exchange for the surface's halide", "what_changes": "the ligand", "here": "acnac"}, {"series": "On fluorinated rutile SnO₂(110), with 9.3 F per nm², one Sn atom takes one acnac after another", "what_changes": "their number", "here": 1}], "method": {"slab": "The slab was cut from the bulk crystal, with 4 trilayers, of which the lowest 2 are held. Some of the top layer's O were each exchanged for two F, at places that were sought with the learned potential PET-MAD and ranked in r²SCAN+rVV10. Its back has the same ending, which is held too. For this record DFT relaxed all but the 78 held atoms of the slab's 156 (Sn₄₈O₈₄F₂₄), in a periodic cell of 11.71 by 11.71 Å at 70° (1.29 nm²) that is 35 Å high.", "dft": "Plane-wave PAW DFT in our DFT code, with a cutoff of 570 eV (around which the plane waves fade out), the Γ point alone, Gaussian smearing of 0.02 eV and a dipole correction. Each gas is one molecule in a box, at the same cutoff. Structures were converged on r²SCAN+rVV10's own forces, to 0.03 eV/Å unless a doubt says otherwise, by our optimiser, in which a learned potential only chooses the next point. Each energy is then a single point with a search for lower electronic states, magnetic ones included. The values in HSE06-D3(BJ), rev-vdW-DF2, RPBE and ωB97M-V are such single points on r²SCAN+rVV10's structures, and not those methods' own minima or saddles. RPBE has no dispersion term, so can put a state that dispersion binds, as it does a large adsorbed molecule, far too high.", "search": "Each changed surface was searched with the potential PET-MAD-S 1.6, learned from r²SCAN without spin, with D3(BJ) added, in 144 to 768 relaxations from random starts, short hot dynamics, ligands placed anew and hops of anions. Only forms in which every ligand is whole and bonded to the reacting atom, and no other metal atom has moved by over 1.6 Å, were counted. Those counts include a deeper search, from new starts and with more moves of anions, for the surface without its Sn atom and 4 F. The vacancy was also searched without the limit on moves, which gained 0.1 eV at most. Molecules' shapes and spins were searched with the learned potential OrbMol-v2. DFT relaxed the lowest one or few of each, and its own lowest is given. A lower form may exist."}, "known_errors": ["This sort missed our check against the temperatures at which chlorosilanes and TiCl₄ begin to etch fluoride powders, which tests only an order. Over 17 cases, the energy of an atom's whole removal from one flat face in r²SCAN+rVV10 put 28 of 38 like pairs (74%) in the measured order, where the mark was 75% and chance gives 50%. Those cases rest on seven slabs, and no other ligand or sort of surface was tested.", "A search with twice the effort and another seed led DFT to a form of one of the changed surfaces over 0.1 eV lower in 11 of 46 repeated cases (by up to 1.33 eV). Those repeats were made without any deeper search. On halides, slabs with 1.5 to 2.1 times the atoms changed 12 cases' energies by 0.076 eV on average (2.1% of their mean size), and by at most 0.22. VASP, on the same structures and where it found the same total moments, changed 26 cases' energies by 0.035 eV on average (1.3% of their mean size), and by at most 0.18. A finer k-mesh changed 24 cases' energies by 0.007 eV on average (0.2% of their mean size), and by at most 0.08.", "With two or more ligands on the atom, one search alone can miss a far lower form. ", "Molecules and crystals passed our check of the changes between like cases, against measured or tabulated enthalpies, which include the vibrations that these energies lack. r²SCAN+rVV10's mean errors, with their shares of the enthalpies' mean size, were 0.17 eV (5%) for 19 sublimations of halides, 0.10 eV (9%) for 13 gaseous dimers and adducts, 0.31 eV (33%) for 9 gas reactions that each exchange two to four F for Cl (half of it from InF₃ alone) and 0.33 eV (35%) for 4 reactions that form gaseous acetylacetonates. In the first two groups its values mostly lie above the enthalpies. On r²SCAN+rVV10's structures the four shares were 4, 8, 50 and 52% in HSE06-D3(BJ); 11, 10, 39 and 46% in rev-vdW-DF2; 43, 42, 41 and 53% in RPBE; 4, 5, 35 and 24% in ωB97M-V.", "Energies are electronic ones, extrapolated to no smearing, with no zero-point, thermal or entropy terms and no spin–orbit coupling. They hold for this slab and coverage, and the slab's size wasn't varied for this case.", "These are differences between minima. No barrier was calculated, nor any decomposition of the ligands, and each gas is the one written molecule, though some would condense or form larger ones."], "doubts": ["Binding on this face changes with the number of layers. On the bare slab, split water is bound about 0.1 eV (6%) more weakly than with five or six."], "values": [{"quantity": "energy to take up the last ligand from its acid", "definition": "[the starting surface] + Hacnac → [the surface with 1 acnac on its Sn atom and 1 F fewer] + HF", "eV": {"r²SCAN+rVV10": 0.01, "HSE06-D3(BJ)": 0.0, "rev-vdW-DF2": 0.08, "RPBE": 1.19}, "agreement": "The 3 methods with dispersion span 0.08 eV."}, {"quantity": "energy for the atom to leave with its ligands", "definition": "[the surface with 1 acnac on its Sn atom and 1 F fewer] → [the surface without its Sn atom and 4 F] + SnF₃(acnac)", "eV": {"r²SCAN+rVV10": 5.24, "HSE06-D3(BJ)": 5.05, "rev-vdW-DF2": 4.05, "RPBE": 1.18}, "agreement": "The 3 methods with dispersion agree on the sign, and span 1.19 eV, or 23% of r²SCAN+rVV10's value. RPBE, without dispersion, has the same sign as r²SCAN+rVV10."}, {"quantity": "energy for the atom to leave as its plain halide", "definition": "[the starting surface] → [the surface without its Sn atom and 4 F] + SnF₄", "eV": {"r²SCAN+rVV10": 5.96, "HSE06-D3(BJ)": 5.73, "rev-vdW-DF2": 4.69, "RPBE": 2.67, "ωB97M-V": 5.98}, "agreement": "The 4 methods with dispersion agree on the sign, and span 1.29 eV, or 22% of r²SCAN+rVV10's value. RPBE, without dispersion, has the same sign as r²SCAN+rVV10."}, {"quantity": "energy of the whole removal from this site", "definition": "[the starting surface] + Hacnac → [the surface without its Sn atom and 4 F] + SnF₃(acnac) + HF", "eV": {"r²SCAN+rVV10": 5.25, "HSE06-D3(BJ)": 5.05, "rev-vdW-DF2": 4.13, "RPBE": 2.37, "ωB97M-V": 5.28}, "agreement": "The 4 methods with dispersion agree on the sign, and span 1.15 eV, or 22% of r²SCAN+rVV10's value. RPBE, without dispersion, has the same sign as r²SCAN+rVV10."}], "notes": ["In the search for the surface with 1 acnac on its Sn atom and 1 F fewer, the learned potential met a form 0.32 eV below its own lowest, in which a ligand broke up or bonded to another atom than a metal's, and which DFT didn't calculate. That form was passed over, so the state may be metastable."], "states": {"about": "All of these are r²SCAN+rVV10's, unless a key names another method. An atom's number is its place in the cell, and a bonded neighbour is any atom within about 1.3 times the sum of the covalent radii. A slab's gap and edges are those of the whole thin slab at its k-points, surface states and underside included, so they aren't the material's own. Where a molecule has no bound empty level, its LUMO is a state of its box. The dipole is the whole cell's, and is positive where its positive end is on top. Numbers differ from state to state. Positions are those of the reacting atom, its ligands and their bonded neighbours, or of the atoms around a vacancy, with the vacuum along +z.", "each": [{"state": "the starting surface", "formula": "Sn₄₈O₈₄F₂₄", "bonded_neighbours_Å": {"Sn139": "F151 1.90, O109 2.09, O123 2.09, O131 2.09, O127 2.09, O121 2.09"}, "bonds_that_tie_it_to_the_surface_Å": {"Sn139": [2.09, 2.09, 2.09, 2.09, 2.09]}, "bader_charges_e": {"Sn139": 2.65}, "gap_eV": {"r²SCAN+rVV10": 2.17, "HSE06-D3(BJ)": 3.29}, "band_edges_from_the_vacuum_eV": {"r²SCAN+rVV10": {"highest_filled": -9.93, "lowest_empty": -7.76}, "HSE06-D3(BJ)": {"highest_filled": -10.93, "lowest_empty": -7.64}}, "dipole_e_Å": -0.01, "positions_Å": "O109 7.16 0.92 16.07; O121 9.24 0.74 18.04; O123 6.62 -1.09 18.04; O127 5.08 1.10 18.04; O131 7.70 2.94 18.04; Sn139 7.16 0.92 18.15; F151 7.16 0.92 20.05"}, {"state": "the surface with 1 acnac on its Sn atom and 1 F fewer", "formula": "Sn₄₈C₅H₈NO₈₅F₂₃", "other_starts_relaxed_by_dft_lie_higher_by_eV": [0.0, 0.0, 0.0], "bonded_neighbours_Å": {"Sn139": "O131 2.05, O127 2.09, O121 2.11, O109 2.11, O123 2.12, N162 2.11"}, "bonds_that_tie_it_to_the_surface_Å": {"Sn139": [2.05, 2.09, 2.11, 2.11, 2.12]}, "ligands'_bonds_to_metal_atoms_Å": ["acnac: O156–Sn136 2.10, N162–Sn139 2.11"], "rise_from_its_starting_place_Å": 0.03, "bader_charges_e": {"Sn139": 2.56, "O156": -1.22, "N162": -1.29, "sum over the ligands": -0.38}, "gap_eV": {"r²SCAN+rVV10": 0.5, "HSE06-D3(BJ)": 1.08}, "band_edges_from_the_vacuum_eV": {"r²SCAN+rVV10": {"highest_filled": -6.51, "lowest_empty": -6.01}, "HSE06-D3(BJ)": {"highest_filled": -6.97, "lowest_empty": -5.89}}, "dipole_e_Å": 1.25, "positions_Å": "O109 7.17 0.88 16.07; O121 9.25 0.72 18.07; O123 6.63 -1.06 18.07; O127 5.08 1.15 18.10; O131 7.78 2.90 17.73; Sn136 6.57 4.53 18.18; Sn139 7.16 1.00 18.18; O156 6.95 3.42 19.92; C157 6.58 3.51 21.15; C158 6.21 4.83 21.72; C159 6.56 2.34 21.90; C160 6.86 1.04 21.46; C161 6.75 -0.05 22.48; N162 7.22 0.62 20.25; H163 5.92 4.75 22.77; H164 7.06 5.51 21.64; H165 5.39 5.27 21.16; H166 6.30 2.44 22.94; H167 6.64 0.34 23.49; H168 5.88 -0.67 22.24; H169 7.63 -0.70 22.45; H170 7.32 -0.39 20.28"}, {"state": "Hacnac", "formula": "C₅H₉NO", "bonded_neighbours_Å": {"H1": "N8 1.02"}, "bader_charges_e": {"H1": 0.51, "O2": -1.21, "N8": -1.28}}, {"state": "HF", "formula": "HF", "bonded_neighbours_Å": {"H1": "F2 0.92"}, "bader_charges_e": {"H1": 0.72, "F2": -0.72}}, {"state": "the surface without its Sn atom and 4 F", "formula": "Sn₄₇O₈₄F₂₀", "other_starts_relaxed_by_dft_lie_higher_by_eV": [0.21, 0.46], "bonded_neighbours_Å": {"O109": "Sn85 1.97, Sn90 1.98", "O121": "Sn135 1.94, Sn143 1.95", "O131": "Sn136 1.94, Sn143 1.95", "O123": "Sn139 1.95, Sn133 1.95", "O127": "Sn139 1.95, Sn134 1.95", "Sn139": "O123 1.95, O127 1.95, O110 2.01, O126 2.16, O129 2.16", "Sn143": "O131 1.95, O121 1.95, O111 2.01, O122 2.11, O132 2.11", "Sn133": "O123 1.95, O128 2.04, O117 2.05, O115 2.06, F144 2.09, F149 2.15"}, "gap_eV": {"r²SCAN+rVV10": 1.68, "HSE06-D3(BJ)": 2.74}, "dipole_e_Å": 1.01, "positions_Å": "O109 7.17 0.92 16.01; O121 9.44 0.78 18.42; O123 6.51 -1.29 18.44; O127 4.86 1.07 18.44; O131 7.81 3.11 18.42; Sn133 7.75 -2.73 18.02; Sn139 4.66 -0.83 18.03; Sn143 9.67 2.67 18.02"}, {"state": "SnF₃(acnac)", "formula": "SnC₅H₈NOF₃", "bonded_neighbours_Å": {"Sn1": "F2 1.90, F4 1.90, F3 1.93, N11 2.07, O5 2.08"}, "bader_charges_e": {"Sn1": 2.66, "F2": -0.72, "F3": -0.74, "F4": -0.72, "O5": -1.23, "N11": -1.34}, "homo_lumo_gap_eV": {"r²SCAN+rVV10": 3.73, "HSE06-D3(BJ)": 4.53}, "positions_Å": "Sn1 7.57 10.16 8.45; F2 8.24 11.94 8.40; F3 6.68 10.21 6.74; F4 6.01 9.89 9.51; O5 8.72 9.85 10.16; C6 9.62 8.97 10.41; C7 10.22 9.07 11.78; C8 10.05 7.99 9.52; C9 9.58 7.81 8.22; C10 10.15 6.71 7.37; N11 8.64 8.56 7.66; H12 9.42 8.98 12.52; H13 10.97 8.30 11.95; H14 10.66 10.05 11.90; H15 10.82 7.32 9.86; H16 10.88 6.12 7.92; H17 9.35 6.05 7.02; H18 10.64 7.14 6.50; H19 8.38 8.32 6.71"}, {"state": "SnF₄", "formula": "SnF₄", "bonded_neighbours_Å": {"Sn1": "F5 1.88, F4 1.88, F2 1.88, F3 1.88"}, "bader_charges_e": {"Sn1": 2.72, "F5": -0.68}}]}, "run_times": ["r²SCAN+rVV10 relaxation in our DFT code, with the learned potential PET-MAD choosing the steps, 10 runs (151 to 170 atoms): 72 to 852 s each on 16 vCPUs (AMD EPYC, Intel Xeon).", "r²SCAN+rVV10 single point in our DFT code, with a search for lower electronic states, 10 runs (151 to 170 atoms): 98 to 211 s each on 16 vCPUs (AMD EPYC, Intel Xeon, Intel Xeon 6975P-C).", "search for low forms with the learned potential PET-MAD and D3(BJ), 5 runs (151 to 170 atoms): 2,344 to 5,797 s each on 16 vCPUs (AMD EPYC, Intel Xeon).", "search for low forms with the learned potential PET-MAD and D3(BJ) (156 atoms): 2,001 s on 32 vCPUs (Intel Xeon).", "rev-vdW-DF2 single point in our DFT code, with a search for lower electronic states, 4 runs (151 to 170 atoms): 67 to 197 s each on 16 vCPUs (AMD EPYC, Intel Xeon).", "RPBE single point in our DFT code, with a search for lower electronic states, 4 runs (151 to 170 atoms): 55 to 124 s each on 16 vCPUs (AMD EPYC, Intel Xeon).", "HSE06-D3(BJ) single point in our DFT code, with a search for lower electronic states (156 atoms): 15 s on one H200.", "ωB97M-V single point in our DFT code, with a search for lower electronic states (156 atoms): 35 s on one H200.", "HSE06-D3(BJ) single point in our DFT code, with a search for lower electronic states (170 atoms): 28 s on one H100.", "search for a molecule's low forms with the learned potential OrbMol-v2, 4 runs (2 to 19 atoms): 13 to 125 s each on 8 vCPUs (AMD EPYC, Intel Xeon).", "r²SCAN+rVV10 relaxation of a molecule in our DFT code, with the learned potential OrbMol-v2 choosing the steps, 4 runs (2 to 19 atoms): 12 to 33 s each on 16 vCPUs (AMD EPYC).", "r²SCAN+rVV10 single point of a molecule in our DFT code, with a search for lower electronic states, 3 runs (2 to 16 atoms): 32 to 53 s each on 8 vCPUs (AMD EPYC).", "rev-vdW-DF2 single point of a molecule in our DFT code, with a search for lower electronic states, 3 runs (2 to 16 atoms): 18 to 33 s each on 8 vCPUs (AMD EPYC).", "RPBE single point of a molecule in our DFT code, with a search for lower electronic states, 3 runs (2 to 16 atoms): 9 to 18 s each on 8 vCPUs (AMD EPYC).", "HSE06-D3(BJ) single point of a molecule in our DFT code, with a search for lower electronic states, 2 runs (5 to 16 atoms): 10 to 19 s each on one H200.", "ωB97M-V single point of a molecule in our DFT code, with a search for lower electronic states, 2 runs (5 to 16 atoms): 13 to 20 s each on one H200.", "HSE06-D3(BJ) single point of a molecule in our DFT code, with a search for lower electronic states (2 atoms): 19 s on 8 vCPUs (AMD EPYC).", "ωB97M-V single point of a molecule in our DFT code, with a search for lower electronic states (2 atoms): 66 s on 8 vCPUs (AMD EPYC).", "HSE06-D3(BJ) single point in our DFT code, with a search for lower electronic states, 2 runs (151 atoms): 732 to 964 s each on 16 vCPUs (AMD EPYC, Intel Xeon).", "ωB97M-V single point in our DFT code, with a search for lower electronic states, 2 runs (151 atoms): 1,204 to 1,850 s each on 16 vCPUs (AMD EPYC, Intel Xeon).", "r²SCAN+rVV10 single point of a molecule in our DFT code, with a search for lower electronic states (19 atoms): 123 s on 16 vCPUs (Intel Xeon 6975P-C).", "rev-vdW-DF2 single point of a molecule in our DFT code, with a search for lower electronic states (19 atoms): 59 s on 16 vCPUs (Intel Xeon Platinum 8375C).", "RPBE single point of a molecule in our DFT code, with a search for lower electronic states (19 atoms): 35 s on 16 vCPUs (Intel Xeon).", "HSE06-D3(BJ) single point of a molecule in our DFT code, with a search for lower electronic states (19 atoms): 12 s on one H100.", "ωB97M-V single point of a molecule in our DFT code, with a search for lower electronic states (19 atoms): 23 s on one H100."]}